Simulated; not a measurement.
{"formula": "Sr4ZnSn8", "space_group": "Pmm2", "property": "Bader charges", "method": {"name": "r²SCAN, with Bader's analysis of the density", "program": "our DFT code", "known_error": "In our tests on over 100 crystals, our DFT code's and VASP's mean charges of an element differed by 0.01 e in the median, and by about 0.3 e at most, in perchlorates, where our DFT code's match a calculation with all the electrons."}, "notes": ["Sites are numbered by element in the order of the structure's list, and are given only where an element's atoms differ by 0.05 e or more.", "A Bader charge is not an oxidation state: in a salt it's usually smaller, and in an alloy it also counts how the atoms share the space.", "Our own script averages the atoms' charges, and gives any maximum of the density on a bond between two like atoms of a non-metal or metalloid to those atoms.", "Electrons between the atoms, as in an electride, count as an atom's unless the density has a maximum there.", "The values leave out spin–orbit coupling."], "caution": "The crystal's structure or ground state is in some doubt; see the notes after the results.", "values": {"mean_charges_e": {"Sr": 1.37, "Zn": -0.29, "Sn": -0.65}, "charges_of_unlike_sites_e": {"Sn1": -0.53, "Sn2": -0.84, "Sn3": -0.86, "Sn4": -0.4, "Sn5": -0.76, "Sn6": -0.42, "Sn7": -0.87, "Sn8": -0.52}, "mean_basin_volumes_Å3": {"Sr": 21.1, "Zn": 20.3, "Sn": 37.7}}, "structure": {"cell": {"a": 4.461, "b": 4.494, "c": 20.269}, "sites": [["Sr", "1a", 0, 0, 0], ["Sr", "1b", 0, 0.5, 0.4988], ["Sr", "1c", 0.5, 0, 0.2167], ["Sr", "1d", 0.5, 0.5, 0.7139], ["Zn", "1a", 0, 0, 0.7789], ["Sn", "1a", 0, 0, 0.3642], ["Sn", "1a", 0, 0, 0.6481], ["Sn", "1b", 0, 0.5, 0.151], ["Sn", "1b", 0, 0.5, 0.8628], ["Sn", "1c", 0.5, 0, 0.5631], ["Sn", "1c", 0.5, 0, 0.862], ["Sn", "1d", 0.5, 0.5, 0.0646], ["Sn", "1d", 0.5, 0.5, 0.3527]], "relaxed_in": "r²SCAN", "starting_structure": "a calculated one from the Alexandria database"}, "ground_state": {"method": "r²SCAN", "program": "our DFT code", "energy_above_hull_meV_per_atom": 111, "magnetic_order": "none"}, "notes_on_the_results": {"notes": ["The remaining notes are on the crystal's structure and ground state.", "The crystal's relaxation moved far from the starting structure."]}, "run_times": {"this_property": ["Our DFT code, r²SCAN single point with Bader charges (13 atoms, 216 k-points): 22 s on 16 vCPUs (AMD EPYC)."]}}